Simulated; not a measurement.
{"material": "monolayer PtTe₂ on Mo(100)", "family": "contacts to monolayer semiconductors", "design": {"channel": "1T-PtTe2", "contact": "Mo", "face": "(100)"}, "system": "monolayer PtTe₂ on Mo(100)", "channel": "PtTe₂", "contact": "Mo", "contact_structure": "bcc", "contact_face": "(100)", "method": "One unstrained sheet on a slab of the contact, relaxed in r²SCAN+rVV10 by our DFT code, with 0.1 eV of Gaussian smearing, from a structure that the learned potential PET-MAD had chosen and relaxed. The free sheet's HSE06 band edges, with spin–orbit shifts from r²SCAN in VASP, are placed by the electrostatic potential at the sheet's innermost atoms. The values are the cells' weighted mean.", "check_against_measurements": {"summary": "Against published spectra of 18 monolayers on clean conductors (such as those of Bruix et al.), hole barriers were 0.20 eV off (root mean square, and 0.64 at worst), and the change from one channel to another 0.13 eV off, while three monolayer transistors' electron barriers (Xing et al. and Liu et al.) were 0.16 to 0.63 eV under the calculated ones. The change from one contact to another is much less sure: in those spectra it was 0.23 eV off, no better than predicting no change (0.20), and in devices, mostly of thicker flakes that were calculated as one sheet, it was 0.34 eV off against 0.42, a gain that rests on one laboratory's series, with only 5 of 14 large calculated changes measured at half their size or more. One more measured contact gave no result, as its relaxation didn't settle. A later comparison, with one spectrum each of MoSSe, WSSe, PtTe₂, phosphorene, arsenene and PbI₂ (such as that of Sakano et al.), was worse: their hole barriers were 0.38 eV off (0.73 for phosphorene), and a change of channel 0.41 eV, against 0.73 for predicting none. Beyond those, only the dichalcogenides of Mo and W, PtSe₂, InSe and GaSe were compared. The other properties, the metallic compounds and most of the other contacts weren't.", "properties": {"electron barrier": {"bar": "missed, with an error of 0.23 eV in a change of contact in spectra, against 0.20 for predicting no change, though it met the bar in devices and, over all the spectra, for a change of channel", "least_change_taken_as_resolved": "0.45 eV"}, "hole barrier": {"bar": "missed, with an error of 0.23 eV in a change of contact in spectra, against 0.20 for predicting no change, though it met the bar in devices and, over all the spectra, for a change of channel", "least_change_taken_as_resolved": "0.45 eV"}}, "failed": {"a barrier's change between two contacts, against spectra": "an error in a change of 0.23 eV, against a bar of 0.40 and 0.20 for predicting no change, though it beat that against devices"}}, "limits": "This is an ideal, clean and static contact to an undoped sheet, unlike a metal that is evaporated straight onto one. The free sheet's edges are moved rigidly, which leaves out the contact's screening of the gap and the mixing of their states. Barriers read from transistors can be far lower. Only pure Fe, Co and Ni have spin, and no charge density wave is looked for, though a contact's free top layer can relax into one. The sheet can shift one thin slab's work function by up to about 0.3 eV.", "caution": "Some of these results are doubtful; see the notes after them.", "definitions": "The electron barrier is the sheet's conduction edge less the Fermi level, and the hole barrier the Fermi level less its valence edge. The spacing is between the two facing planes of atoms. The work of separation parts the two without letting either relax.", "free_sheet": {"structure": "1T", "lattice_A": [3.959, 3.959], "ionisation_energy_eV": 4.578, "electron_affinity_eV": 3.926}, "values": {"electron_barrier_eV": 1.189, "hole_barrier_eV": -0.538, "work_function_of_slab_underside_eV": 3.911, "vacuum_level_change_on_adding_sheet_eV": 0.77, "rigid_work_of_separation_J_per_m2": 2.861, "spacing_between_outer_planes_A": 2.135}, "cells": [{"contact_thickness": "6 planes", "contact_strains": [0.0156, -0.0167], "area_A2": 217.14, "weight": 0.5, "values": {"electron_barrier_eV": 1.187, "hole_barrier_eV": -0.536, "work_function_of_slab_underside_eV": 3.889, "vacuum_level_change_on_adding_sheet_eV": 0.786, "rigid_work_of_separation_J_per_m2": 2.874, "spacing_between_outer_planes_A": 2.128}, "largest_force_eV_per_A": 0.031, "structure_from_learned_potential": {"cell_A": [[-3.959, 13.713, 0.0], [-15.834, 0.0, 0.0], [0.0, 0.0, 27.083]], "symbols": ["Te", "Pt", "Te", "Te", "Pt", "Te", "Te", "Pt", "Te", "Te", "Pt", "Te", "Te", "Pt", "Te", "Te", "Pt", "Te", "Te", "Pt", "Te", "Te", "Pt", "Te", "Te", "Pt", "Te", "Te", "Pt", "Te", "Te", "Pt", "Te", "Te", "Pt", "Te", "Te", "Pt", "Te", "Te", "Pt", "Te", "Te", "Pt", "Te", "Te", "Pt", "Te", "Mo", "Mo", "Mo", "Mo", "Mo", "Mo", "Mo", "Mo", "Mo", "Mo", "Mo", "Mo", "Mo", "Mo", "Mo", "Mo", "Mo", "Mo", "Mo", "Mo", "Mo", "Mo", "Mo", "Mo", "Mo", "Mo", "Mo", "Mo", "Mo", "Mo", "Mo", "Mo", "Mo", "Mo", "Mo", "Mo", "Mo", "Mo", "Mo", "Mo", "Mo", "Mo", "Mo", "Mo", "Mo", "Mo", "Mo", "Mo", "Mo", "Mo", "Mo", "Mo", "Mo", "Mo", "Mo", "Mo", "Mo", "Mo", "Mo", "Mo", "Mo", "Mo", "Mo", "Mo", "Mo", "Mo", "Mo", "Mo", "Mo", "Mo", "Mo", "Mo", "Mo", "Mo", "Mo", "Mo", "Mo", "Mo", "Mo", "Mo", "Mo", "Mo", "Mo", "Mo", "Mo", "Mo", "Mo", "Mo", "Mo", "Mo", "Mo", "Mo", "Mo", "Mo", "Mo", "Mo", "Mo", "Mo", "Mo", "Mo", "Mo", "Mo", "Mo", "Mo", "Mo", "Mo", "Mo", "Mo", "Mo", "Mo", "Mo", "Mo", "Mo", "Mo", "Mo", "Mo", "Mo", "Mo", "Mo", "Mo", "Mo", "Mo", "Mo", "Mo", "Mo", "Mo", "Mo", "Mo", "Mo", "Mo", "Mo", "Mo"], "positions_A": [[-24.588, 8.992, 19.74], [-24.744, 11.248, 18.414], [-22.243, 9.518, 16.409], [-26.674, 12.65, 19.751], [-26.674, 14.746, 18.113], [-24.578, 13.201, 16.512], [-28.579, 15.977, 19.764], [-28.634, 18.221, 18.269], [-26.946, 16.916, 16.478], [-30.639, 19.443, 19.68], [-30.657, 21.718, 18.252], [-28.621, 20.61, 16.912], [-20.66, 8.891, 19.841], [-20.613, 11.108, 18.315], [-18.575, 9.875, 17.038], [-22.647, 12.191, 19.665], [-22.646, 14.514, 18.3], [-20.594, 13.431, 17.02], [-24.697, 15.577, 19.658], [-24.606, 17.942, 18.484], [-22.628, 16.876, 17.107], [-26.628, 19.042, 19.821], [-26.577, 21.387, 18.485], [-24.619, 20.159, 17.054], [-16.694, 8.685, 19.934], [-16.829, 11.072, 18.69], [-15.362, 11.047, 16.393], [-18.717, 12.417, 19.894], [-18.753, 14.746, 18.554], [-16.705, 14.366, 16.899], [-20.788, 15.689, 20.015], [-20.698, 18.005, 18.635], [-18.718, 17.042, 17.155], [-22.617, 19.211, 20.083], [-22.632, 21.335, 18.468], [-20.54, 20.16, 17.018], [-12.871, 9.104, 19.686], [-12.93, 11.438, 18.414], [-10.966, 10.414, 16.949], [-14.903, 12.332, 19.93], [-14.802, 14.73, 18.696], [-13.017, 13.814, 16.959], [-16.765, 15.872, 20.059], [-16.698, 18.107, 18.489], [-14.781, 17.506, 16.521], [-18.65, 19.182, 19.966], [-18.701, 21.458, 18.45], [-16.934, 21.089, 16.439], [0.05, 0.002, 14.553], [-2.061, 6.864, 14.657], [-2.528, 3.736, 14.557], [-2.969, 0.662, 14.8], [-4.454, 10.616, 14.768], [-5.101, 7.574, 14.638], [-5.493, 4.476, 14.744], [-6.12, 1.218, 14.742], [-7.599, 11.286, 14.686], [-8.106, 8.126, 14.602], [-8.727, 5.001, 14.78], [-9.163, 1.944, 14.74], [-10.571, 11.852, 14.633], [-11.174, 8.706, 14.726], [-11.77, 5.579, 14.666], [-12.309, 2.351, 14.713], [-13.634, 12.44, 14.666], [-14.197, 9.258, 14.672], [-14.85, 6.202, 14.684], [-15.273, 3.125, 14.558], [-16.665, 12.954, 14.664], [-17.266, 9.968, 14.639], [-18.519, 11.829, 13.213], [-16.559, 4.993, 13.192], [-1.27, 1.869, 13.198], [-5.762, 12.482, 13.259], [-3.265, 8.735, 13.216], [-3.771, 5.622, 13.185], [-4.337, 2.495, 13.272], [-8.79, 13.135, 13.21], [-6.292, 9.398, 13.185], [-6.84, 6.247, 13.255], [-7.371, 3.153, 13.264], [-7.884, 0.025, 13.235], [-9.349, 9.995, 13.223], [-9.928, 6.833, 13.229], [-10.431, 3.71, 13.232], [-10.972, 0.593, 13.25], [-12.415, 10.569, 13.238], [-12.967, 7.466, 13.178], [-13.494, 4.359, 13.214], [-14.031, 1.241, 13.166], [-15.451, 11.192, 13.159], [-16.026, 8.085, 13.244], [-17.274, 9.973, 11.554], [-15.295, 3.117, 11.554], [-19.793, 13.713, 11.554], [-4.498, 10.596, 11.554], [-17.814, 6.856, 11.554], [-2.519, 3.74, 11.554], [-3.059, 0.623, 11.554], [-7.557, 11.22, 11.554], [-5.038, 7.48, 11.554], [-5.578, 4.363, 11.554], [-6.118, 1.247, 11.554], [-10.616, 11.843, 11.554], [-8.097, 8.103, 11.554], [-8.637, 4.986, 11.554], [-9.177, 1.87, 11.554], [-13.675, 12.466, 11.554], [-11.156, 8.726, 11.554], [-11.696, 5.61, 11.554], [-12.236, 2.493, 11.554], [-16.734, 13.09, 11.554], [-14.215, 9.35, 11.554], [-14.755, 6.233, 11.554], [-16.014, 8.103, 10.052], [-14.035, 1.247, 10.052], [-18.533, 11.843, 10.052], [-3.239, 8.726, 10.052], [-16.554, 4.986, 10.052], [-1.26, 1.87, 10.052], [-5.758, 12.466, 10.052], [-6.298, 9.35, 10.052], [-3.779, 5.61, 10.052], [-4.318, 2.493, 10.052], [-8.817, 13.09, 10.052], [-9.357, 9.973, 10.052], [-6.838, 6.233, 10.052], [-7.377, 3.117, 10.052], [-11.876, 13.713, 10.052], [-12.416, 10.596, 10.052], [-9.896, 6.856, 10.052], [-10.436, 3.74, 10.052], [-10.976, 0.623, 10.052], [-15.474, 11.22, 10.052], [-12.955, 7.48, 10.052], [-13.495, 4.363, 10.052], [-14.755, 6.233, 8.357], [-16.734, 13.09, 8.357], [-17.274, 9.973, 8.357], [-1.979, 6.856, 8.357], [-15.295, 3.117, 8.357], [0.0, 0.0, 8.357], [-4.498, 10.596, 8.357], [-5.038, 7.48, 8.357], [-2.519, 3.74, 8.357], [-3.059, 0.623, 8.357], [-7.557, 11.22, 8.357], [-8.097, 8.103, 8.357], [-5.578, 4.363, 8.357], [-6.118, 1.247, 8.357], [-10.616, 11.843, 8.357], [-11.156, 8.726, 8.357], [-8.637, 4.986, 8.357], [-9.177, 1.87, 8.357], [-13.675, 12.466, 8.357], [-14.215, 9.35, 8.357], [-11.696, 5.61, 8.357], [-12.236, 2.493, 8.357], [-13.495, 4.363, 7.0], [-15.474, 11.22, 7.0], [-16.014, 8.103, 7.0], [-16.554, 4.986, 7.0], [-14.035, 1.247, 7.0], [-18.533, 11.843, 7.0], [-3.239, 8.726, 7.0], [-3.779, 5.61, 7.0], [-1.26, 1.87, 7.0], [-5.758, 12.466, 7.0], [-6.298, 9.35, 7.0], [-6.838, 6.233, 7.0], [-4.318, 2.493, 7.0], [-8.817, 13.09, 7.0], [-9.357, 9.973, 7.0], [-9.896, 6.856, 7.0], [-7.377, 3.117, 7.0], [-11.876, 13.713, 7.0], [-12.416, 10.596, 7.0], [-12.955, 7.48, 7.0], [-10.436, 3.74, 7.0], [-10.976, 0.623, 7.0]]}, "structure_after_dft": {"cell_A": [[-3.959, 13.713, 0.0], [-15.834, 0.0, 0.0], [0.0, 0.0, 27.083]], "symbols": ["Te", "Pt", "Te", "Te", "Pt", "Te", "Te", "Pt", "Te", "Te", "Pt", "Te", "Te", "Pt", "Te", "Te", "Pt", "Te", "Te", "Pt", "Te", "Te", "Pt", "Te", "Te", "Pt", "Te", "Te", "Pt", "Te", "Te", "Pt", "Te", "Te", "Pt", "Te", "Te", "Pt", "Te", "Te", "Pt", "Te", "Te", "Pt", "Te", "Te", "Pt", "Te", "Mo", "Mo", "Mo", "Mo", "Mo", "Mo", "Mo", "Mo", "Mo", "Mo", "Mo", "Mo", "Mo", "Mo", "Mo", "Mo", "Mo", "Mo", "Mo", "Mo", "Mo", "Mo", "Mo", "Mo", "Mo", "Mo", "Mo", "Mo", "Mo", "Mo", "Mo", "Mo", "Mo", "Mo", "Mo", "Mo", "Mo", "Mo", "Mo", "Mo", "Mo", "Mo", "Mo", "Mo", "Mo", "Mo", "Mo", "Mo", "Mo", "Mo", "Mo", "Mo", "Mo", "Mo", "Mo", "Mo", "Mo", "Mo", "Mo", "Mo", "Mo", "Mo", "Mo", "Mo", "Mo", "Mo", "Mo", "Mo", "Mo", "Mo", "Mo", "Mo", "Mo", "Mo", "Mo", "Mo", "Mo", "Mo", "Mo", "Mo", "Mo", "Mo", "Mo", "Mo", "Mo", "Mo", "Mo", "Mo", "Mo", "Mo", "Mo", "Mo", "Mo", "Mo", "Mo", "Mo", "Mo", "Mo", "Mo", "Mo", "Mo", "Mo", "Mo", "Mo", "Mo", "Mo", "Mo", "Mo", "Mo", "Mo", "Mo", "Mo", "Mo", "Mo", "Mo", "Mo", "Mo", "Mo", "Mo", "Mo", "Mo", "Mo", "Mo", "Mo", "Mo", "Mo", "Mo", "Mo", "Mo", "Mo", "Mo", "Mo"], "positions_A": [[-24.72, 8.985, 19.686], [-24.968, 11.284, 18.482], [-22.319, 9.529, 16.388], [-26.97, 12.586, 19.656], [-26.985, 14.788, 18.257], [-24.621, 13.149, 16.472], [-28.84, 16.047, 19.8], [-28.794, 18.243, 18.302], [-26.876, 16.899, 16.539], [-30.756, 19.486, 19.686], [-30.738, 21.727, 18.191], [-28.681, 20.607, 16.885], [-20.693, 8.844, 19.755], [-20.799, 11.065, 18.251], [-18.648, 9.881, 16.956], [-22.812, 12.15, 19.63], [-22.841, 14.497, 18.312], [-20.854, 13.372, 16.916], [-24.887, 15.6, 19.635], [-24.755, 17.94, 18.398], [-22.722, 16.87, 17.119], [-26.762, 19.073, 19.759], [-26.654, 21.399, 18.445], [-24.721, 20.185, 17.023], [-16.679, 8.757, 19.69], [-17.002, 11.171, 18.658], [-15.387, 11.029, 16.399], [-18.986, 12.379, 19.786], [-19.01, 14.697, 18.476], [-16.908, 14.378, 16.852], [-20.993, 15.659, 19.965], [-20.8, 17.99, 18.645], [-18.757, 17.063, 17.205], [-22.813, 19.167, 19.957], [-22.706, 21.332, 18.372], [-20.67, 20.068, 16.991], [-13.022, 9.177, 19.473], [-13.171, 11.52, 18.203], [-11.13, 10.483, 16.858], [-15.054, 12.402, 19.849], [-15.112, 14.829, 18.744], [-13.296, 14.044, 16.967], [-17.161, 15.595, 20.208], [-16.713, 17.803, 18.87], [-14.717, 17.456, 16.376], [-18.625, 19.263, 19.841], [-18.752, 21.418, 18.216], [-16.835, 20.998, 16.399], [0.088, 0.008, 14.559], [-2.061, 6.843, 14.627], [-2.516, 3.724, 14.565], [-3.02, 0.609, 14.748], [-4.501, 10.57, 14.719], [-5.116, 7.585, 14.606], [-5.562, 4.462, 14.675], [-6.128, 1.216, 14.691], [-7.591, 11.295, 14.62], [-8.136, 8.131, 14.568], [-8.686, 4.921, 14.776], [-9.189, 1.929, 14.676], [-10.581, 11.876, 14.588], [-11.194, 8.696, 14.693], [-11.716, 5.602, 14.58], [-12.322, 2.357, 14.636], [-13.651, 12.422, 14.695], [-14.2, 9.263, 14.658], [-14.819, 6.225, 14.66], [-15.288, 3.111, 14.581], [-16.658, 12.973, 14.643], [-17.258, 9.966, 14.591], [-18.515, 11.838, 13.199], [-16.551, 4.981, 13.194], [-1.259, 1.868, 13.196], [-5.737, 12.487, 13.225], [-3.266, 8.742, 13.196], [-3.766, 5.605, 13.185], [-4.324, 2.508, 13.238], [-8.79, 13.129, 13.191], [-6.303, 9.392, 13.178], [-6.839, 6.246, 13.213], [-7.37, 3.139, 13.243], [-7.895, 0.004, 13.216], [-9.354, 9.996, 13.188], [-9.913, 6.844, 13.191], [-10.44, 3.713, 13.214], [-10.976, 0.595, 13.218], [-12.41, 10.568, 13.217], [-12.982, 7.469, 13.18], [-13.514, 4.355, 13.196], [-14.044, 1.255, 13.148], [-15.437, 11.187, 13.178], [-16.035, 8.077, 13.215], [-17.274, 9.973, 11.566], [-15.295, 3.117, 11.566], [-19.793, 13.713, 11.566], [-4.498, 10.596, 11.566], [-17.814, 6.856, 11.566], [-2.519, 3.74, 11.566], [-3.059, 0.623, 11.566], [-7.557, 11.22, 11.566], [-5.038, 7.48, 11.566], [-5.578, 4.363, 11.566], [-6.118, 1.247, 11.566], [-10.616, 11.843, 11.566], [-8.097, 8.103, 11.566], [-8.637, 4.986, 11.566], [-9.177, 1.87, 11.566], [-13.675, 12.466, 11.566], [-11.156, 8.726, 11.566], [-11.696, 5.61, 11.566], [-12.236, 2.493, 11.566], [-16.734, 13.09, 11.566], [-14.215, 9.35, 11.566], [-14.755, 6.233, 11.566], [-16.014, 8.103, 10.068], [-14.035, 1.247, 10.068], [-18.533, 11.843, 10.068], [-3.239, 8.726, 10.068], [-16.554, 4.986, 10.068], [-1.26, 1.87, 10.068], [-5.758, 12.466, 10.068], [-6.298, 9.35, 10.068], [-3.779, 5.61, 10.068], [-4.318, 2.493, 10.068], [-8.817, 13.09, 10.068], [-9.357, 9.973, 10.068], [-6.838, 6.233, 10.068], [-7.377, 3.117, 10.068], [-11.876, 13.713, 10.068], [-12.416, 10.596, 10.068], [-9.896, 6.856, 10.068], [-10.436, 3.74, 10.068], [-10.976, 0.623, 10.068], [-15.474, 11.22, 10.068], [-12.955, 7.48, 10.068], [-13.495, 4.363, 10.068], [-14.755, 6.233, 8.41], [-16.734, 13.09, 8.41], [-17.274, 9.973, 8.41], [-1.979, 6.856, 8.41], [-15.295, 3.117, 8.41], [0.0, 0.0, 8.41], [-4.498, 10.596, 8.41], [-5.038, 7.48, 8.41], [-2.519, 3.74, 8.41], [-3.059, 0.623, 8.41], [-7.557, 11.22, 8.41], [-8.097, 8.103, 8.41], [-5.578, 4.363, 8.41], [-6.118, 1.247, 8.41], [-10.616, 11.843, 8.41], [-11.156, 8.726, 8.41], [-8.637, 4.986, 8.41], [-9.177, 1.87, 8.41], [-13.675, 12.466, 8.41], [-14.215, 9.35, 8.41], [-11.696, 5.61, 8.41], [-12.236, 2.493, 8.41], [-13.495, 4.363, 7.042], [-15.474, 11.22, 7.042], [-16.014, 8.103, 7.042], [-16.554, 4.986, 7.042], [-14.035, 1.247, 7.042], [-18.533, 11.843, 7.042], [-3.239, 8.726, 7.042], [-3.779, 5.61, 7.042], [-1.26, 1.87, 7.042], [-5.758, 12.466, 7.042], [-6.298, 9.35, 7.042], [-6.838, 6.233, 7.042], [-4.318, 2.493, 7.042], [-8.817, 13.09, 7.042], [-9.357, 9.973, 7.042], [-9.896, 6.856, 7.042], [-7.377, 3.117, 7.042], [-11.876, 13.713, 7.042], [-12.416, 10.596, 7.042], [-12.955, 7.48, 7.042], [-10.436, 3.74, 7.042], [-10.976, 0.623, 7.042]]}}, {"contact_thickness": "7 planes", "contact_strains": [0.0156, -0.0167], "area_A2": 217.14, "weight": 0.5, "values": {"electron_barrier_eV": 1.19, "hole_barrier_eV": -0.539, "work_function_of_slab_underside_eV": 3.933, "vacuum_level_change_on_adding_sheet_eV": 0.754, "rigid_work_of_separation_J_per_m2": 2.848, "spacing_between_outer_planes_A": 2.141}, "largest_force_eV_per_A": 0.032, "structure_from_learned_potential": {"cell_A": [[-3.959, 13.713, 0.0], [-15.834, 0.0, 0.0], [0.0, 0.0, 28.676]], "symbols": ["Te", "Pt", "Te", "Te", "Pt", "Te", "Te", "Pt", "Te", "Te", "Pt", "Te", "Te", "Pt", "Te", "Te", "Pt", "Te", "Te", "Pt", "Te", "Te", "Pt", "Te", "Te", "Pt", "Te", "Te", "Pt", "Te", "Te", "Pt", "Te", "Te", "Pt", "Te", "Te", "Pt", "Te", "Te", "Pt", "Te", "Te", "Pt", "Te", "Te", "Pt", "Te", "Mo", "Mo", "Mo", "Mo", "Mo", "Mo", "Mo", "Mo", "Mo", "Mo", "Mo", "Mo", "Mo", "Mo", "Mo", "Mo", "Mo", "Mo", "Mo", "Mo", "Mo", "Mo", "Mo", "Mo", "Mo", "Mo", "Mo", "Mo", "Mo", "Mo", "Mo", "Mo", "Mo", "Mo", "Mo", "Mo", "Mo", "Mo", "Mo", "Mo", "Mo", "Mo", "Mo", "Mo", "Mo", "Mo", "Mo", "Mo", "Mo", "Mo", "Mo", "Mo", "Mo", "Mo", "Mo", "Mo", "Mo", "Mo", "Mo", "Mo", "Mo", "Mo", "Mo", "Mo", "Mo", "Mo", "Mo", "Mo", "Mo", "Mo", "Mo", "Mo", "Mo", "Mo", "Mo", "Mo", "Mo", "Mo", "Mo", "Mo", "Mo", "Mo", "Mo", "Mo", "Mo", "Mo", "Mo", "Mo", "Mo", "Mo", "Mo", "Mo", "Mo", "Mo", "Mo", "Mo", "Mo", "Mo", "Mo", "Mo", "Mo", "Mo", "Mo", "Mo", "Mo", "Mo", "Mo", "Mo", "Mo", "Mo", "Mo", "Mo", "Mo", "Mo", "Mo", "Mo", "Mo", "Mo", "Mo", "Mo", "Mo", "Mo", "Mo", "Mo", "Mo", "Mo", "Mo", "Mo", "Mo", "Mo", "Mo", "Mo", "Mo", "Mo", "Mo", "Mo", "Mo", "Mo", "Mo", "Mo", "Mo", "Mo", "Mo", "Mo", "Mo", "Mo", "Mo", "Mo", "Mo", "Mo", "Mo", "Mo", "Mo", "Mo"], "positions_A": [[-20.496, 7.89, 21.352], [-20.532, 10.126, 19.846], [-18.85, 8.813, 18.052], [-22.547, 11.341, 21.249], [-22.574, 13.622, 19.824], [-20.531, 12.516, 18.491], [-24.577, 14.726, 21.27], [-24.65, 17.06, 19.995], [-22.678, 16.039, 18.539], [-26.617, 17.954, 21.522], [-26.513, 20.35, 20.288], [-24.727, 19.444, 18.544], [-16.608, 7.484, 21.242], [-16.504, 9.846, 20.071], [-14.528, 8.776, 18.695], [-18.528, 10.941, 21.407], [-18.491, 13.286, 20.072], [-16.528, 12.058, 18.638], [-20.468, 14.6, 21.326], [-20.635, 16.871, 20.027], [-18.107, 15.13, 17.994], [-22.568, 18.277, 21.338], [-22.55, 20.37, 19.702], [-20.44, 18.8, 18.096], [-12.701, 7.583, 21.602], [-12.595, 9.901, 20.227], [-10.625, 8.926, 18.739], [-14.508, 11.122, 21.676], [-14.542, 13.236, 20.05], [-12.445, 12.055, 18.608], [-16.529, 14.498, 21.426], [-16.492, 16.712, 19.892], [-14.439, 15.487, 18.62], [-18.52, 17.801, 21.252], [-18.518, 20.126, 19.885], [-16.473, 19.036, 18.598], [-8.693, 7.758, 21.654], [-8.589, 9.979, 20.059], [-6.667, 9.39, 18.086], [-10.525, 11.066, 21.538], [-10.615, 13.355, 20.049], [-8.85, 12.987, 18.03], [-12.57, 14.295, 21.527], [-12.7, 16.686, 20.277], [-11.216, 16.65, 17.99], [-14.601, 18.012, 21.479], [-14.63, 20.344, 20.141], [-12.578, 19.964, 18.489], [-0.008, 0.026, 16.188], [-1.977, 6.822, 16.335], [-2.47, 3.744, 16.225], [-3.079, 0.602, 16.331], [-4.594, 10.615, 16.379], [-5.031, 7.562, 16.337], [-5.536, 4.336, 16.262], [-6.096, 1.152, 16.265], [-7.643, 11.193, 16.258], [-8.193, 7.95, 16.307], [-8.563, 4.84, 16.259], [-9.166, 1.868, 16.231], [-10.728, 11.815, 16.282], [-11.129, 8.75, 16.144], [-11.638, 5.614, 16.142], [-12.187, 2.518, 16.369], [-13.771, 12.475, 16.253], [-14.223, 9.342, 16.146], [-14.653, 6.278, 16.408], [-15.332, 3.191, 16.274], [-16.799, 13.195, 16.232], [-17.174, 10.099, 16.343], [-18.535, 11.858, 14.83], [-16.525, 5.035, 14.782], [-1.253, 1.892, 14.797], [-5.792, 12.44, 14.804], [-3.234, 8.765, 14.842], [-3.744, 5.637, 14.811], [-4.318, 2.466, 14.813], [-8.828, 13.076, 14.749], [-6.296, 9.32, 14.805], [-6.834, 6.203, 14.826], [-7.352, 3.088, 14.729], [-7.927, -0.016, 14.822], [-9.354, 9.972, 14.783], [-9.89, 6.849, 14.733], [-10.422, 3.725, 14.785], [-11.002, 0.634, 14.789], [-12.423, 10.606, 14.762], [-12.966, 7.479, 14.773], [-13.498, 4.381, 14.833], [-14.029, 1.299, 14.754], [-15.469, 11.234, 14.755], [-16.035, 8.105, 14.847], [-17.274, 9.973, 13.163], [-15.295, 3.117, 13.163], [-19.793, 13.713, 13.163], [-4.498, 10.596, 13.163], [-17.814, 6.856, 13.163], [-2.519, 3.74, 13.163], [-3.059, 0.623, 13.163], [-7.557, 11.22, 13.163], [-5.038, 7.48, 13.163], [-5.578, 4.363, 13.163], [-6.118, 1.247, 13.163], [-10.616, 11.843, 13.163], [-8.097, 8.103, 13.163], [-8.637, 4.986, 13.163], [-9.177, 1.87, 13.163], [-13.675, 12.466, 13.163], [-11.156, 8.726, 13.163], [-11.696, 5.61, 13.163], [-12.236, 2.493, 13.163], [-16.734, 13.09, 13.163], [-14.215, 9.35, 13.163], [-14.755, 6.233, 13.163], [-16.014, 8.103, 11.597], [-14.035, 1.247, 11.597], [-18.533, 11.843, 11.597], [-3.239, 8.726, 11.597], [-16.554, 4.986, 11.597], [-1.26, 1.87, 11.597], [-5.758, 12.466, 11.597], [-6.298, 9.35, 11.597], [-3.779, 5.61, 11.597], [-4.318, 2.493, 11.597], [-8.817, 13.09, 11.597], [-9.357, 9.973, 11.597], [-6.838, 6.233, 11.597], [-7.377, 3.117, 11.597], [-11.876, 13.713, 11.597], [-12.416, 10.596, 11.597], [-9.896, 6.856, 11.597], [-10.436, 3.74, 11.597], [-10.976, 0.623, 11.597], [-15.474, 11.22, 11.597], [-12.955, 7.48, 11.597], [-13.495, 4.363, 11.597], [-14.755, 6.233, 10.029], [-16.734, 13.09, 10.029], [-17.274, 9.973, 10.029], [-1.979, 6.856, 10.029], [-15.295, 3.117, 10.029], [0.0, 0.0, 10.029], [-4.498, 10.596, 10.029], [-5.038, 7.48, 10.029], [-2.519, 3.74, 10.029], [-3.059, 0.623, 10.029], [-7.557, 11.22, 10.029], [-8.097, 8.103, 10.029], [-5.578, 4.363, 10.029], [-6.118, 1.247, 10.029], [-10.616, 11.843, 10.029], [-11.156, 8.726, 10.029], [-8.637, 4.986, 10.029], [-9.177, 1.87, 10.029], [-13.675, 12.466, 10.029], [-14.215, 9.35, 10.029], [-11.696, 5.61, 10.029], [-12.236, 2.493, 10.029], [-13.495, 4.363, 8.368], [-15.474, 11.22, 8.368], [-16.014, 8.103, 8.368], [-16.554, 4.986, 8.368], [-14.035, 1.247, 8.368], [-18.533, 11.843, 8.368], [-3.239, 8.726, 8.368], [-3.779, 5.61, 8.368], [-1.26, 1.87, 8.368], [-5.758, 12.466, 8.368], [-6.298, 9.35, 8.368], [-6.838, 6.233, 8.368], [-4.318, 2.493, 8.368], [-8.817, 13.09, 8.368], [-9.357, 9.973, 8.368], [-9.896, 6.856, 8.368], [-7.377, 3.117, 8.368], [-11.876, 13.713, 8.368], [-12.416, 10.596, 8.368], [-12.955, 7.48, 8.368], [-10.436, 3.74, 8.368], [-10.976, 0.623, 8.368], [-12.236, 2.493, 7.0], [-14.215, 9.35, 7.0], [-14.755, 6.233, 7.0], [-15.295, 3.117, 7.0], [-16.734, 13.09, 7.0], [-17.274, 9.973, 7.0], [-17.814, 6.856, 7.0], [-2.519, 3.74, 7.0], [-19.793, 13.713, 7.0], [-4.498, 10.596, 7.0], [-5.038, 7.48, 7.0], [-5.578, 4.363, 7.0], [-3.059, 0.623, 7.0], [-7.557, 11.22, 7.0], [-8.097, 8.103, 7.0], [-8.637, 4.986, 7.0], [-6.118, 1.247, 7.0], [-10.616, 11.843, 7.0], [-11.156, 8.726, 7.0], [-11.696, 5.61, 7.0], [-9.177, 1.87, 7.0], [-13.675, 12.466, 7.0]]}, "structure_after_dft": {"cell_A": [[-3.959, 13.713, 0.0], [-15.834, 0.0, 0.0], [0.0, 0.0, 28.676]], "symbols": ["Te", "Pt", "Te", "Te", "Pt", "Te", "Te", "Pt", "Te", "Te", "Pt", "Te", "Te", "Pt", "Te", "Te", "Pt", "Te", "Te", "Pt", "Te", "Te", "Pt", "Te", "Te", "Pt", "Te", "Te", "Pt", "Te", "Te", "Pt", "Te", "Te", "Pt", "Te", "Te", "Pt", "Te", "Te", "Pt", "Te", "Te", "Pt", "Te", "Te", "Pt", "Te", "Mo", "Mo", "Mo", "Mo", "Mo", "Mo", "Mo", "Mo", "Mo", "Mo", "Mo", "Mo", "Mo", "Mo", "Mo", "Mo", "Mo", "Mo", "Mo", "Mo", "Mo", "Mo", "Mo", "Mo", "Mo", "Mo", "Mo", "Mo", "Mo", "Mo", "Mo", "Mo", "Mo", "Mo", "Mo", "Mo", "Mo", "Mo", "Mo", "Mo", "Mo", "Mo", "Mo", "Mo", "Mo", "Mo", "Mo", "Mo", "Mo", "Mo", "Mo", "Mo", "Mo", "Mo", "Mo", "Mo", "Mo", "Mo", "Mo", "Mo", "Mo", "Mo", "Mo", "Mo", "Mo", "Mo", "Mo", "Mo", "Mo", "Mo", "Mo", "Mo", "Mo", "Mo", "Mo", "Mo", "Mo", "Mo", "Mo", "Mo", "Mo", "Mo", "Mo", "Mo", "Mo", "Mo", "Mo", "Mo", "Mo", "Mo", "Mo", "Mo", "Mo", "Mo", "Mo", "Mo", "Mo", "Mo", "Mo", "Mo", "Mo", "Mo", "Mo", "Mo", "Mo", "Mo", "Mo", "Mo", "Mo", "Mo", "Mo", "Mo", "Mo", "Mo", "Mo", "Mo", "Mo", "Mo", "Mo", "Mo", "Mo", "Mo", "Mo", "Mo", "Mo", "Mo", "Mo", "Mo", "Mo", "Mo", "Mo", "Mo", "Mo", "Mo", "Mo", "Mo", "Mo", "Mo", "Mo", "Mo", "Mo", "Mo", "Mo", "Mo", "Mo", "Mo", "Mo", "Mo", "Mo", "Mo", "Mo", "Mo", "Mo", "Mo"], "positions_A": [[-20.63, 7.893, 21.365], [-20.595, 10.104, 19.864], [-18.737, 8.808, 18.144], [-22.581, 11.348, 21.25], [-22.584, 13.588, 19.78], [-20.529, 12.493, 18.46], [-24.608, 14.718, 21.158], [-24.769, 17.041, 19.891], [-22.766, 16.061, 18.462], [-26.656, 17.93, 21.507], [-26.642, 20.302, 20.327], [-24.863, 19.536, 18.53], [-16.708, 7.488, 21.188], [-16.592, 9.838, 19.96], [-14.538, 8.764, 18.714], [-18.585, 10.97, 21.339], [-18.492, 13.289, 20.023], [-16.534, 12.084, 18.583], [-20.525, 14.594, 21.25], [-20.743, 16.882, 20.029], [-18.151, 15.15, 17.998], [-22.716, 18.194, 21.259], [-22.727, 20.348, 19.781], [-20.41, 18.777, 18.072], [-12.808, 7.551, 21.586], [-12.636, 9.876, 20.251], [-10.636, 8.9, 18.805], [-14.671, 11.057, 21.545], [-14.552, 13.231, 19.974], [-12.474, 11.97, 18.586], [-16.501, 14.443, 21.355], [-16.549, 16.699, 19.894], [-14.462, 15.49, 18.564], [-18.601, 17.764, 21.222], [-18.597, 20.101, 19.885], [-16.523, 19.02, 18.608], [-8.8, 7.637, 21.718], [-8.594, 9.852, 20.198], [-6.665, 9.343, 18.051], [-10.491, 11.114, 21.469], [-10.62, 13.314, 19.949], [-8.784, 12.923, 18.001], [-12.532, 14.366, 21.358], [-12.778, 16.759, 20.263], [-11.212, 16.62, 17.991], [-14.722, 17.968, 21.466], [-14.722, 20.306, 20.168], [-12.675, 19.944, 18.476], [-0.024, 0.059, 16.158], [-2.017, 6.808, 16.308], [-2.48, 3.802, 16.189], [-3.073, 0.55, 16.3], [-4.575, 10.494, 16.393], [-5.024, 7.557, 16.27], [-5.533, 4.294, 16.267], [-6.079, 1.159, 16.233], [-7.564, 11.213, 16.186], [-8.186, 7.958, 16.236], [-8.552, 4.847, 16.24], [-9.143, 1.861, 16.186], [-10.676, 11.817, 16.233], [-11.124, 8.755, 16.179], [-11.641, 5.601, 16.141], [-12.222, 2.457, 16.312], [-13.791, 12.479, 16.252], [-14.21, 9.326, 16.15], [-14.737, 6.278, 16.305], [-15.332, 3.186, 16.218], [-16.814, 13.209, 16.19], [-17.26, 10.104, 16.259], [-18.539, 11.852, 14.771], [-16.527, 5.023, 14.74], [-1.258, 1.894, 14.743], [-5.774, 12.451, 14.747], [-3.231, 8.753, 14.784], [-3.754, 5.623, 14.765], [-4.31, 2.47, 14.763], [-8.828, 13.076, 14.728], [-6.299, 9.322, 14.763], [-6.836, 6.206, 14.777], [-7.34, 3.091, 14.719], [-7.929, -0.023, 14.77], [-9.365, 9.964, 14.748], [-9.904, 6.852, 14.715], [-10.416, 3.734, 14.755], [-10.998, 0.635, 14.749], [-12.42, 10.596, 14.753], [-12.951, 7.482, 14.75], [-13.479, 4.382, 14.778], [-14.034, 1.296, 14.72], [-15.461, 11.225, 14.739], [-16.023, 8.105, 14.787], [-17.274, 9.973, 13.169], [-15.295, 3.117, 13.169], [-19.793, 13.713, 13.169], [-4.498, 10.596, 13.169], [-17.814, 6.856, 13.169], [-2.519, 3.74, 13.169], [-3.059, 0.623, 13.169], [-7.557, 11.22, 13.169], [-5.038, 7.48, 13.169], [-5.578, 4.363, 13.169], [-6.118, 1.247, 13.169], [-10.616, 11.843, 13.169], [-8.097, 8.103, 13.169], [-8.637, 4.986, 13.169], [-9.177, 1.87, 13.169], [-13.675, 12.466, 13.169], [-11.156, 8.726, 13.169], [-11.696, 5.61, 13.169], [-12.236, 2.493, 13.169], [-16.734, 13.09, 13.169], [-14.215, 9.35, 13.169], [-14.755, 6.233, 13.169], [-16.014, 8.103, 11.61], [-14.035, 1.247, 11.61], [-18.533, 11.843, 11.61], [-3.239, 8.726, 11.61], [-16.554, 4.986, 11.61], [-1.26, 1.87, 11.61], [-5.758, 12.466, 11.61], [-6.298, 9.35, 11.61], [-3.779, 5.61, 11.61], [-4.318, 2.493, 11.61], [-8.817, 13.09, 11.61], [-9.357, 9.973, 11.61], [-6.838, 6.233, 11.61], [-7.377, 3.117, 11.61], [-11.876, 13.713, 11.61], [-12.416, 10.596, 11.61], [-9.896, 6.856, 11.61], [-10.436, 3.74, 11.61], [-10.976, 0.623, 11.61], [-15.474, 11.22, 11.61], [-12.955, 7.48, 11.61], [-13.495, 4.363, 11.61], [-14.755, 6.233, 10.036], [-16.734, 13.09, 10.036], [-17.274, 9.973, 10.036], [-1.979, 6.856, 10.036], [-15.295, 3.117, 10.036], [0.0, 0.0, 10.036], [-4.498, 10.596, 10.036], [-5.038, 7.48, 10.036], [-2.519, 3.74, 10.036], [-3.059, 0.623, 10.036], [-7.557, 11.22, 10.036], [-8.097, 8.103, 10.036], [-5.578, 4.363, 10.036], [-6.118, 1.247, 10.036], [-10.616, 11.843, 10.036], [-11.156, 8.726, 10.036], [-8.637, 4.986, 10.036], [-9.177, 1.87, 10.036], [-13.675, 12.466, 10.036], [-14.215, 9.35, 10.036], [-11.696, 5.61, 10.036], [-12.236, 2.493, 10.036], [-13.495, 4.363, 8.427], [-15.474, 11.22, 8.427], [-16.014, 8.103, 8.427], [-16.554, 4.986, 8.427], [-14.035, 1.247, 8.427], [-18.533, 11.843, 8.427], [-3.239, 8.726, 8.427], [-3.779, 5.61, 8.427], [-1.26, 1.87, 8.427], [-5.758, 12.466, 8.427], [-6.298, 9.35, 8.427], [-6.838, 6.233, 8.427], [-4.318, 2.493, 8.427], [-8.817, 13.09, 8.427], [-9.357, 9.973, 8.427], [-9.896, 6.856, 8.427], [-7.377, 3.117, 8.427], [-11.876, 13.713, 8.427], [-12.416, 10.596, 8.427], [-12.955, 7.48, 8.427], [-10.436, 3.74, 8.427], [-10.976, 0.623, 8.427], [-12.236, 2.493, 7.04], [-14.215, 9.35, 7.04], [-14.755, 6.233, 7.04], [-15.295, 3.117, 7.04], [-16.734, 13.09, 7.04], [-17.274, 9.973, 7.04], [-17.814, 6.856, 7.04], [-2.519, 3.74, 7.04], [-19.793, 13.713, 7.04], [-4.498, 10.596, 7.04], [-5.038, 7.48, 7.04], [-5.578, 4.363, 7.04], [-3.059, 0.623, 7.04], [-7.557, 11.22, 7.04], [-8.097, 8.103, 7.04], [-8.637, 4.986, 7.04], [-6.118, 1.247, 7.04], [-10.616, 11.843, 7.04], [-11.156, 8.726, 7.04], [-11.696, 5.61, 7.04], [-9.177, 1.87, 7.04], [-13.675, 12.466, 7.04]]}}], "notes_on_the_results": {"notes": ["in the first cell, the atoms of the sheet's lowest plane lie from 1.73 to 2.56 Å over the contact's top plane, and the barriers are means over places that differ by up to 0.77 eV", "in the second cell, the atoms of the sheet's lowest plane lie from 1.75 to 2.57 Å over the contact's top plane, and the barriers are means over places that differ by up to 0.66 eV", "in the slab's own method the sheet's valence edge lies at +0.21 eV from the Fermi level, so with 0.1 eV of smearing holes enter that band and hold the Fermi level there; the hole barrier uses HSE06's edge with its spin–orbit shift, which lies at +0.33 eV from that one", "a negative hole barrier means that there is none, and its size is overstated, by up to 0.33 eV, since in the slab's own method, which has no spin–orbit coupling, that band begins to fill so much later", "a bond in the sheet has changed by over 10%, so the barriers only say where the free sheet's edges would lie"]}, "run_times": ["starting structure from the learned potential PET-MAD, 2 runs (180 to 202 atoms): 121 to 152 s each on 16 vCPUs (Intel Xeon).", "r²SCAN+rVV10 relaxation in our DFT code, 3 runs (180 to 202 atoms): 2,298 to 5,811 s each on 60 vCPUs (AMD EPYC, Intel Xeon).", "r²SCAN+rVV10 single point in our DFT code, 2 runs (180 to 202 atoms): 276 to 949 s each on 60 vCPUs (AMD EPYC, Intel Xeon).", "r²SCAN+rVV10 single points on the whole and its two parts in our DFT code, 2 runs (180 to 202 atoms): 464 to 801 s each on 60 vCPUs (AMD EPYC)."]}